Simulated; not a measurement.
{"formula": "IrZn", "space_group": "C2/m", "property": "relaxed structure and formation energy", "method": {"name": "r²SCAN", "program": "dft", "known_error": "On alloys and other crystals with few anions or none in our tests, it missed measured formation enthalpies by 0.05 eV per atom and volumes by 1.5% on average. Its competing phases and elements may have used any of our builds. Put on one zero, their energies agreed within 0.13 meV per atom in nine of ten, but about one magnetic run in fifty ended in another state."}, "notes": ["A learned potential took the relaxation's first steps, and DFT finished it. No distortion of lower symmetry was looked for, except any that an order of spins or orbitals brings, so the crystal may be unstable against one.", "The values with spin–orbit coupling rest on a further run, with no atom moved. All the others leave it out.", "The hull is built from a list of measured and predicted phases of these elements, in the same method. Most of those were relaxed by a learned potential and then loosely by DFT, which in a few left the potential's cell as it was.", "In our tests the cohesive energies of 22 transition metals missed by 0.4 eV per atom on average, and a compound carries its elements' errors in proportion.", "The states at the Fermi level are averaged over about 0.1 eV.", "The formation energy is relative to fcc Ir and hcp Zn."], "structure": {"cell": {"a": 9.66, "b": 2.777, "c": 4.511, "beta": 113.46}, "sites": [["Ir", "4i", 0.135, 0, 0.2948], ["Zn", "4i", 0.3864, 0, 0.2119]], "relaxed_in": "r²SCAN", "before_relaxation": {"source": "a calculated one from the Open Quantum Materials Database", "space_group": "C2/m", "cell": {"a": 9.76, "b": 2.796, "c": 4.575, "beta": 114.02}, "sites": [["Ir", "4i", 0.1342, 0, 0.2949], ["Zn", "4i", 0.3849, 0, 0.2105]]}}, "values": {"formation_energy_eV_per_atom": -0.24, "energy_above_hull_meV_per_atom": 0, "cohesive_energy_eV_per_atom": 4.54, "band_gap_eV": 0.0, "states_at_fermi_level_per_eV_per_atom": 0.26, "unenhanced_sommerfeld_coefficient_mJ_per_K2_per_mol_of_atoms": 0.6, "density_g_per_cm3": 15.41, "volume_Å3_per_atom": 13.88, "magnetic_order": "none", "formation_energy_with_spin_orbit_eV_per_atom": -0.231, "band_gap_with_spin_orbit_eV": 0.0, "states_at_fermi_level_with_spin_orbit_per_eV_per_atom": 0.29, "dimensions_of_bonding": 3, "is_polar": false, "nearest_neighbours_Å": {"Ir–Zn": 2.6}, "neighbours": {"Ir": "7 Zn at 2.60 to 2.70 Å and 5 Ir (2 at 2.65, 2 at 2.78 and 1 at 2.89 Å) [anticuboctahedron]", "Zn": "7 Ir at 2.60 to 2.70 Å and 5 Zn (1 at 2.65, 2 at 2.78 and 2 at 2.92 Å) [anticuboctahedron]"}, "lowest_mixture_of_other_formulas": [{"formula": "Ir4Zn9", "space_group": "I4/mmm", "share_of_atoms": 0.565, "formation_energy_eV_per_atom": -0.305, "structure_is_from": "our own calculations"}, {"formula": "Ir3Zn", "space_group": "Imm2", "share_of_atoms": 0.435, "formation_energy_eV_per_atom": -0.122, "structure_is_from": "OQMD"}], "energy_above_that_mixture_meV_per_atom": -15}, "notes_on_the_results": {"notes": ["Another structure of this formula, one from the Materials Project in space group P-6m2, lies 20 meV per atom above the crystal.", "The relaxed crystal is itself among the listed phases, one from OQMD.", "No lower state came from starting with parallel spins."]}, "run_times": {"relaxation_and_ground_state": ["The learned potential PET-MAD, first guess at the structure, which DFT may not use (4 atoms): 11 s on 4 vCPUs (Intel Xeon).", "r²SCAN single point, 4 runs (4 atoms): from 8 s (160 k-points, spin-polarised) to 13 s (640 k-points, spin-polarised, light settings) on 4 vCPUs (AMD EPYC), summing to 40 s.", "r²SCAN relaxation (4 atoms, 648 k-points, 7 steps): 20 s on 4 vCPUs (AMD EPYC).", "r²SCAN relaxation (4 atoms, 4,096 k-points, 6 steps): 21 s on 16 vCPUs (AMD EPYC).", "r²SCAN single point with band energies (4 atoms, 972 k-points, bands at 1,029 k-points): 8 s on 16 vCPUs (AMD EPYC).", "r²SCAN single point with density of states (4 atoms, 3,159 k-points): 14 s on 16 vCPUs (AMD EPYC).", "r²SCAN+SOC single point with density of states (4 atoms, 3,159 k-points): 46 s on 16 vCPUs (AMD EPYC).", "Together these used 28 vCPU-minutes."]}}